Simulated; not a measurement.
{"material": "amorphous SiO₂/largely crystalline HfO₂ with an oxide layer of 75% La and 25% Li", "family": "dipole layers between amorphous silica and largely crystalline hafnia", "design": {"dopant": "La", "codopant": "Li", "share": 25}, "added_cations_1e14_per_cm2": {"La": 5.44, "Li": 1.81}, "method": "Learned potentials made this structure. NEP89 quenched the two films, and PET-MAD relaxed them, and then, with every mass set to 25 u, melted the middle of the stack at 5000 K, held it at 3200 K for 4.5 ps, cooled it to 1400 K in 9 ps and then to 100 K, and relaxed it. r²SCAN at 500 eV (PAW, Γ point, dipole correction) then relaxed it for up to 12 steps, towards 0.12 eV/Å. Atoms tagged 0 stayed where the potentials put them, and those tagged 2 moved as one body. The undoped stacks' and crystalline oxides' values were calculated beforehand in the DFT code, with the same PAW files. A threshold shift is the vacuum step of a blank, which is the same stack with a layer of HfO₂, less this stack's.", "check_against_measurements": "This method missed its check: for six elements, differences between mean shifts were 0.32 V off, where 0.25 was allowed and predicting no change gives 0.44. That supports a large change's direction, and not its size. The other quantities are unchecked. No measured shift was compared for Li.", "limits": "There is no silicon channel, gate metal or fixed charge, and the layer was put at the interface by hand. The potentials have no explicit long-range electrostatics. PET-MAD's energies favour large dipoles more than r²SCAN's do, so it probably exaggerates differences between layers. The slab's free faces can set its gap. The melt's height is fixed by an assumed volume for each oxide, which the added thickness mostly repeats.", "note": "This is one small glass. Its step scatters from glass to glass by 0.6 to 1.2 V, depending on the layer, so only the mean of many is a prediction. A state's shares are as the DFT code divides it among the atoms, and another division would give other shares.", "zero_of_the_shifts": "The blank only adds HfO₂ to HfO₂, which should shift nothing, yet its vacuum step lies 0.26 ± 0.05 V from that of the stack with no layer, for an unknown cause. So the zero of these shifts is unsure by about that much, and those from the blank were mostly more negative than the measured ones.", "threshold_shift_of_all_cells_V": {"mean": -0.738, "standard_error": 0.068, "cells": 127, "mean_from_the_stack_with_no_layer": -0.471}, "r2SCAN": {"vacuum_step_hafnia_less_silica_eV": -0.703, "slab_gap_eV": 3.869, "highest_filled_state_shares": {"O": 0.93, "Si": 0.0, "Hf": 0.01, "La": 0.05, "Li": 0.01}, "lowest_empty_state_shares": {"O": 0.44, "Si": 0.0, "Hf": 0.56, "La": 0.0, "Li": 0.0}, "threshold_shift_V": -1.151, "largest_force_left_eV_per_angstrom": 0.343, "dopants": {"La": {"effective_coordination_number": 4.69, "oxygen_bond_angstrom": 2.39, "share_of_its_oxygens_on_Si": 0.29, "share_of_its_oxygens_on_Hf": 0.71}, "Li": {"effective_coordination_number": 3.25, "oxygen_bond_angstrom": 2.009, "share_of_its_oxygens_on_Si": 0.29, "share_of_its_oxygens_on_Hf": 0.57}}, "Si_O_Si_bridges": 45, "oxygens_on_one_Si": 6, "O_O_bonds": 0}, "structure_from_the_learned_potentials": {"cell_angstrom": [10.5, 10.5, 29.0], "elements": "O O O O O O O O O O Si O O Si O Si O Si Si Si O O Si O Si Si O O O O O O O O O Si Si Si Si O O O O Si Si Si Si O O O O O O Si O Si Si Si O Si Si O O O Si O O O O O O O Hf O O Hf O O O Hf Hf O Hf O Hf Hf Hf Hf O Hf O O Hf O O O Hf Hf Hf O O O O O O O O O O O O Hf Hf O Hf Hf O O O Hf O O Hf O O O O O Hf O O O O O O Hf O O Hf O O O O Hf La O La O Li O La La Li O O O O O La La O O", "tags": "000000101001100110010111001110000001011111110011010100101011101010111111111211222211112211212122112222211112221211221211111121212122122122112222111111111111111111", "positions_angstrom": [[5.554, 1.892, 6.231], [6.562, 4.452, 5.723], [10.26, 9.547, 7.669], [0.335, 1.472, 8.787], [4.855, 10.169, 7.596], [3.696, 0.195, 5.255], [6.993, 3.782, 12.533], [0.95, 10.071, 5.342], [4.016, 6.634, 13.446], [6.982, 8.707, 7.697], [5.445, 3.518, 6.525], [10.196, 4.948, 16.029], [5.877, 1.035, 16.019], [2.313, 3.588, 6.159], [0.058, 5.784, 7.934], [3.556, 7.058, 9.627], [1.282, 4.77, 10.103], [0.138, 5.9, 6.32], [1.889, 1.726, 8.391], [4.339, 7.815, 12.386], [4.656, 7.613, 8.501], [2.073, 7.052, 8.982], [2.752, 5.708, 13.996], [7.532, 3.647, 9.941], [2.177, 0.62, 5.715], [10.296, 10.442, 8.997], [3.785, 0.919, 12.047], [1.616, 10.007, 12.621], [9.7, 2.327, 11.755], [8.821, 9.131, 5.638], [3.919, 3.954, 6.067], [5.776, 3.847, 8.115], [0.394, 7.495, 5.97], [2.238, 0.575, 7.323], [6.264, 9.827, 5.455], [3.102, 10.426, 13.128], [7.304, 8.705, 6.083], [3.759, 2.067, 10.928], [0.79, 6.082, 9.297], [9.134, 5.771, 12.573], [8.905, 0.348, 9.743], [6.576, 6.074, 9.942], [3.548, 7.996, 10.972], [2.508, 4.763, 11.151], [7.601, 5.665, 6.165], [6.919, 4.729, 8.919], [8.89, 1.037, 11.257], [4.144, 9.176, 13.193], [7.612, 5.646, 7.788], [3.717, 5.572, 10.346], [9.173, 5.46, 5.719], [9.473, 10.298, 12.202], [2.057, 3.175, 7.706], [10.387, 9.056, 6.126], [0.634, 9.66, 10.184], [5.102, 0.3, 6.111], [6.72, 7.544, 10.653], [5.566, 8.991, 8.461], [2.919, 3.284, 11.557], [0.345, 9.507, 11.787], [6.763, 2.892, 11.223], [7.103, 7.134, 5.628], [5.882, 7.434, 12.056], [1.957, 2.213, 5.293], [9.519, 6.968, 11.62], [1.336, 4.87, 5.809], [6.123, 8.937, 9.995], [8.183, 7.857, 11.25], [5.242, 2.632, 10.683], [10.132, 6.731, 10.164], [2.968, 1.579, 9.598], [0.048, 8.01, 12.327], [10.179, 7.921, 19.264], [9.716, 1.012, 17.56], [6.416, 8.373, 18.573], [1.325, 7.31, 22.213], [7.109, 3.047, 17.728], [8.364, 1.979, 20.141], [8.325, 5.944, 23.688], [10.075, 4.645, 23.317], [4.828, 2.061, 22.216], [4.828, 5.941, 23.685], [1.056, 3.732, 17.143], [9.184, 9.747, 19.529], [5.282, 9.897, 17.321], [0.53, 6.831, 16.401], [6.573, 9.894, 23.315], [6.578, 4.648, 23.316], [3.451, 4.539, 14.847], [7.169, 9.63, 19.829], [6.574, 8.421, 21.923], [9.617, 6.488, 18.033], [1.324, 2.059, 22.217], [1.445, 7.305, 20.08], [1.324, 8.75, 23.738], [8.323, 0.692, 23.692], [6.534, 6.378, 19.364], [10.119, 1.126, 19.483], [10.073, 9.895, 23.316], [3.076, 3.17, 21.931], [10.076, 3.171, 21.929], [8.322, 8.75, 23.735], [4.829, 3.501, 23.742], [6.139, 8.829, 15.829], [1.684, 10.191, 19.341], [6.888, 5.892, 17.425], [4.418, 9.946, 19.489], [4.822, 0.692, 23.687], [10.075, 8.421, 21.926], [3.075, 8.422, 21.925], [3.597, 0.631, 17.398], [8.325, 7.309, 22.21], [2.993, 8.56, 19.132], [4.568, 7.129, 20.029], [4.824, 7.309, 22.211], [3.076, 4.645, 23.318], [3.865, 8.276, 17.395], [1.326, 5.94, 23.686], [1.892, 5.553, 17.579], [6.603, 3.108, 19.579], [0.933, 8.389, 17.713], [7.901, 4.745, 19.547], [8.504, 4.612, 17.369], [1.309, 2.09, 20.119], [8.326, 3.502, 23.742], [8.191, 7.523, 20.149], [10.072, 5.892, 21.73], [10.055, 3.568, 18.421], [8.325, 2.058, 22.217], [4.831, 2.139, 20.105], [1.325, 3.499, 23.745], [3.068, 0.643, 21.731], [6.868, 0.4, 18.344], [3.075, 5.894, 21.731], [10.071, 0.643, 21.732], [3.121, 1.185, 19.309], [4.825, 8.749, 23.739], [6.572, 0.643, 21.731], [7.792, 1.432, 16.51], [5.329, 4.678, 19.355], [1.322, 0.69, 23.69], [6.577, 5.893, 21.728], [6.578, 3.172, 21.928], [3.074, 9.896, 23.316], [9.22, 3.695, 13.553], [8.779, 0.308, 15.171], [3.11, 4.983, 19.538], [1.855, 6.669, 14.899], [6.846, 5.651, 12.929], [6.998, 6.555, 14.545], [5.285, 6.696, 15.874], [7.982, 8.611, 14.367], [9.645, 4.435, 20.205], [2.893, 0.492, 14.591], [7.314, 1.369, 11.472], [9.97, 8.25, 15.433], [1.293, 2.31, 15.809], [2.775, 3.014, 18.134], [0.511, 10.478, 15.895], [3.809, 2.271, 15.752], [8.334, 3.204, 15.674], [1.996, 5.376, 12.568]]}, "structure_after_r2SCAN": {"cell_angstrom": [10.5, 10.5, 29.0], "elements": "O O O O O O O O O O Si O O Si O Si O Si Si Si O O Si O Si Si O O O O O O O O O Si Si Si Si O O O O Si Si Si Si O O O O O O Si O Si Si Si O Si Si O O O Si O O O O O O O Hf O O Hf O O O Hf Hf O Hf O Hf Hf Hf Hf O Hf O O Hf O O O Hf Hf Hf O O O O O O O O O O O O Hf Hf O Hf Hf O O O Hf O O Hf O O O O O Hf O O O O O O Hf O O Hf O O O O Hf La O La O Li O La La Li O O O O O La La O O", "tags": "000000101001100110010111001110000001011111110011010100101011101010111111111211222211112211212122112222211112221211221211111121212122122122112222111111111111111111", "positions_angstrom": [[5.554, 1.892, 6.231], [6.562, 4.452, 5.723], [10.26, 9.547, 7.669], [0.335, 1.472, 8.787], [4.855, 10.169, 7.596], [3.696, 0.195, 5.255], [7.034, 3.816, 12.575], [0.95, 10.071, 5.342], [3.877, 6.726, 13.349], [6.982, 8.707, 7.697], [5.445, 3.518, 6.525], [10.084, 5.695, 15.726], [5.758, 1.76, 15.655], [2.313, 3.588, 6.159], [0.058, 5.784, 7.934], [3.507, 7.126, 9.611], [1.309, 4.766, 10.06], [0.138, 5.9, 6.32], [1.889, 1.726, 8.391], [4.235, 7.92, 12.301], [4.656, 7.613, 8.501], [2.035, 7.072, 8.951], [2.441, 6.133, 13.917], [7.548, 3.663, 9.941], [2.177, 0.62, 5.715], [10.296, 10.442, 8.997], [3.766, 0.996, 12.032], [1.552, 10.104, 12.581], [9.788, 2.308, 11.558], [8.821, 9.131, 5.638], [3.919, 3.954, 6.067], [5.776, 3.847, 8.115], [0.394, 7.495, 5.97], [2.238, 0.575, 7.323], [6.264, 9.827, 5.455], [3.024, 10.533, 13.096], [7.304, 8.705, 6.083], [3.758, 2.173, 10.94], [0.769, 6.089, 9.299], [9.156, 5.743, 12.58], [8.871, 0.333, 9.671], [6.544, 6.075, 9.914], [3.429, 8.139, 10.903], [2.478, 4.857, 11.166], [7.601, 5.665, 6.165], [6.919, 4.729, 8.919], [8.882, 1.072, 11.152], [4.038, 9.25, 13.191], [7.612, 5.646, 7.788], [3.69, 5.681, 10.398], [9.173, 5.46, 5.719], [9.426, 10.316, 12.118], [2.057, 3.175, 7.706], [10.387, 9.056, 6.126], [0.628, 9.657, 10.165], [5.102, 0.3, 6.111], [6.68, 7.529, 10.643], [5.566, 8.991, 8.461], [2.945, 3.4, 11.636], [0.314, 9.518, 11.76], [6.785, 2.963, 11.264], [7.103, 7.134, 5.628], [5.737, 7.508, 11.953], [1.957, 2.213, 5.293], [9.488, 6.953, 11.636], [1.336, 4.87, 5.809], [6.144, 8.96, 9.976], [8.129, 7.819, 11.287], [5.246, 2.72, 10.726], [10.098, 6.7, 10.173], [2.959, 1.674, 9.617], [0.026, 8.028, 12.28], [10.065, 8.742, 18.935], [9.527, 1.716, 17.213], [6.327, 9.138, 18.224], [1.214, 8.119, 21.857], [6.991, 3.796, 17.398], [8.223, 2.806, 19.787], [8.214, 6.754, 23.333], [9.964, 5.454, 22.962], [4.717, 2.87, 21.86], [4.717, 6.751, 23.329], [1.02, 4.458, 16.641], [9.065, 10.583, 19.217], [5.193, 10.637, 17.003], [0.354, 7.565, 16.112], [6.462, 10.703, 22.959], [6.467, 5.458, 22.96], [2.78, 5.007, 15.02], [7.052, 10.42, 19.487], [6.463, 9.23, 21.567], [9.516, 7.219, 17.767], [1.214, 2.868, 21.861], [1.334, 8.11, 19.734], [1.213, 9.559, 23.382], [8.212, 1.501, 23.336], [6.45, 7.166, 19.025], [9.947, 2.019, 19.115], [9.962, 10.705, 22.96], [2.965, 3.98, 21.576], [9.965, 3.98, 21.574], [8.211, 9.56, 23.379], [4.718, 4.311, 23.386], [6.021, 9.576, 15.5], [1.679, 10.903, 19.014], [6.815, 6.649, 17.108], [4.409, 10.736, 19.197], [4.711, 1.501, 23.332], [9.964, 9.23, 21.57], [2.964, 9.232, 21.57], [3.52, 1.358, 17.09], [8.214, 8.118, 21.855], [3.009, 9.306, 18.919], [4.496, 7.934, 19.72], [4.713, 8.119, 21.855], [2.966, 5.454, 22.962], [3.774, 9.025, 17.131], [1.215, 6.75, 23.33], [1.738, 6.305, 17.297], [6.457, 3.93, 19.23], [0.671, 9.21, 17.33], [7.8, 5.516, 19.22], [8.428, 5.348, 17.052], [1.213, 2.865, 19.774], [8.215, 4.311, 23.386], [8.085, 8.333, 19.805], [9.962, 6.702, 21.374], [10.033, 4.244, 18.026], [8.214, 2.868, 21.862], [4.679, 2.977, 19.75], [1.214, 4.308, 23.39], [2.957, 1.453, 21.375], [6.772, 1.157, 17.977], [2.964, 6.703, 21.376], [9.96, 1.452, 21.377], [3.006, 1.933, 18.984], [4.714, 9.559, 23.383], [6.462, 1.453, 21.376], [7.678, 2.183, 16.182], [5.192, 5.502, 18.952], [1.211, 1.5, 23.334], [6.466, 6.703, 21.372], [6.467, 3.981, 21.573], [2.963, 10.706, 22.96], [9.553, 3.607, 13.495], [8.703, 1.227, 14.718], [2.949, 5.656, 19.189], [1.657, 7.358, 14.566], [7.268, 5.68, 13.237], [6.941, 7.252, 14.317], [5.202, 7.474, 15.619], [7.818, 9.301, 14.003], [9.574, 5.29, 19.83], [2.771, 0.732, 14.497], [7.326, 1.412, 11.448], [9.788, 8.957, 15.085], [0.924, 2.96, 15.26], [2.608, 3.687, 17.704], [0.348, 11.073, 15.628], [3.655, 2.75, 15.315], [8.251, 3.956, 15.396], [1.825, 5.533, 12.5]]}, "run_times": ["melt and quench of 2 cells with the learned potential PET-MAD, 64 runs (162 atoms): 2,010 to 5,324 s each on 4 vCPUs (AMD EPYC, Intel Xeon).", "r²SCAN relaxation, 127 runs (162 atoms): 122 to 1,111 s each on 16 vCPUs (AMD EPYC, Intel Xeon).", "HSE06 single point, 4 runs (162 atoms): 418 to 564 s each on 16 vCPUs (AMD EPYC)."]}